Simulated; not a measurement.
{"formula": "CaMg2Bi2", "space_group": "P-3m1", "property": "relaxed structure and ground state", "method": {"name": "BEEF-vdW", "program": "VASP 6.6.1", "in_general": "The crystal is relaxed with density functional theory in VASP, a plane-wave PAW code, using BEEF-vdW, a nonlocal van der Waals functional that was trained on molecules, solids and surfaces, with spin. DFT starts from a learned potential's guess (PET-MAD or PET-OMat) where that lies near the starting structure, and from the starting structure too where the guess goes far. A few collinear magnetic orders are tried wherever a moment survives, and the relaxation keeps the starting symmetry unless such an order lowers it. All this is at 0 K, for perfectly ordered crystals, without zero-point energy, spin–orbit coupling or a Hubbard U. VASP gives the energies, forces and stresses, and our own optimiser moves the atoms and the cell, with the stress corrected for the finite cutoff.", "caveats": ["Spin–orbit coupling, which is left out, may narrow or close this gap. In our tests on 266 insulators with bismuth, pooled over methods from PBE and r²SCAN to hybrids and G₀W₀, it took 0.45 eV off the gap in the median, and up to 1.7."]}, "structure": {"cell": {"a": 4.827, "c": 7.81}, "sites": [["Ca", "1a", 0, 0, 0], ["Mg", "2d", "1/3", "2/3", 0.3736], ["Bi", "2d", "1/3", "2/3", 0.7601]], "relaxed_in": "BEEF-vdW", "starting_structure": "a measured one from the Crystallography Open Database", "before_relaxation": {"space_group": "P-3m1", "cell": {"a": 4.724, "c": 7.651}, "sites": [["Ca", "1a", 0, 0, 0], ["Mg", "2d", "1/3", "2/3", 0.3699], ["Bi", "2d", "1/3", "2/3", 0.7587]]}}, "values": {"volume_Å3_per_atom": 31.51, "density_g_per_cm3": 5.34, "formation_energy_eV_per_atom": -0.516, "band_gap_eV": 0.47, "least_direct_gap_eV": 0.47, "magnetic_order": "none"}, "measured": ["Measured at 173 K: a = 4.724 Å and c = 7.651 Å (May et al., Inorganic Chemistry, 2011; COD 4326718). The relaxed volume is 6.6% larger. In the measured cell, the relaxed fractional coordinates put every atom within 0.03 Å of its measured place."], "notes_on_the_results": {"notes": ["Relaxed CaMg₂Bi₂: space group P-3m1, 5 atoms in the primitive cell, 31.51 Å³ per atom, 5.34 g/cm³", "Neighbours: Ca has 6 Bi at 3.36 Å [octahedron]. Mg has 4 Bi (3 at 2.98 and 1 at 3.02 Å) and 3 Mg at 3.42 Å. Bi has 4 Mg (3 at 2.98 and 1 at 3.02 Å) and 3 Ca at 3.36 Å.", "Formation energy: −0.516 eV per atom, from fcc Ca (space group Fm-3m), hcp Mg (space group P6_3/mmc) and rhombohedral Bi (space group R-3m).", "Magnetism: no moments survive from a start with parallel spins.", "Band gap (BEEF-vdW): 0.47 eV, direct, at Γ. Spin–orbit coupling, which is left out, may narrow or close this gap. In our tests on 266 insulators with bismuth, pooled over methods from PBE and r²SCAN to hybrids and G₀W₀, it took 0.45 eV off the gap in the median, and up to 1.7."]}, "run_times": {"this_calculation": ["VASP, BEEF-vdW single point, 2 runs (5 atoms): 29 s (36 k-points, spin-polarised, light settings) and 34 s (144 k-points) on 16 vCPUs (AMD EPYC).", "The learned potential PET-OMat, finite-difference Hessian to precondition DFT's relaxation (5 atoms): 10 s on 4 vCPUs (AMD EPYC).", "VASP, BEEF-vdW relaxation (5 atoms, 75 k-points, 3 steps): 96 s on 16 vCPUs (Intel Xeon).", "VASP, BEEF-vdW single point with band energies (5 atoms, 144 k-points, bands at 129 k-points): 2.1 min on 16 vCPUs (AMD EPYC).", "Together these used 77 vCPU-minutes."]}}